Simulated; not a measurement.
{"formula": "C9H12ClN", "space_group": "P-1", "property": "band gap", "method": {"name": "HSE06, without phonons or spin–orbit coupling, but for the values that name the coupling", "program": "dft", "known_error": ""}, "notes": ["HSE06's band edges were sought on its k-mesh, at points where the ground state's bands lie at or near their edges, and where its own levels pointed to a narrower gap. So a place that symmetry doesn't fix is usually taken from those bands, and is only rough.", "Coordinates of k are in the reciprocal axes of the conventional cell."], "values": {"band_gap_eV": 3.91, "gap_type": "indirect", "valence_top_at": "near k = (0.24, 0.17, 0.36)", "conduction_bottom_at": "zone-boundary point k = (0, 0.5, 0)", "least_direct_gap_eV": 3.95, "least_direct_gap_at": "near k = (0.22, 0.29, 0.22)", "band_gap_with_spin_orbit_eV": 3.9}, "structure": {"cell": {"a": 6.861, "b": 7.418, "c": 9.335, "alpha": 87.4, "beta": 83.05, "gamma": 67.58}, "sites": [["C", "2i", 0.0019, 0.2215, 0.3529], ["C", "2i", 0.1628, 0.0831, 0.124], ["C", "2i", 0.1782, 0.6305, 0.5592], ["C", "2i", 0.1791, 0.0948, 0.414], ["C", "2i", 0.186, 0.6578, 0.8634], ["C", "2i", 0.3418, 0.9597, 0.1812], ["C", "2i", 0.3501, 0.965, 0.3288], ["C", "2i", 0.3741, 0.714, 0.8299], ["C", "2i", 0.4282, 0.4166, 0.1876], ["H", "2i", 0.1319, 0.6713, 0.9792], ["H", "2i", 0.1465, 0.6451, 0.4467], ["H", "2i", 0.1453, 0.0916, 0.0095], ["H", "2i", 0.1785, 0.1056, 0.5298], ["H", "2i", 0.1951, 0.4841, 0.5981], ["H", "2i", 0.2188, 0.508, 0.8316], ["H", "2i", 0.3276, 0.6473, 0.5685], ["H", "2i", 0.2926, 0.3745, 0.2055], ["H", "2i", 0.3402, 0.8698, 0.8236], ["H", "2i", 0.3918, 0.5724, 0.1843], ["H", "2i", 0.4738, 0.8621, 0.111], ["H", "2i", 0.4918, 0.8699, 0.3746], ["N", "2i", -0.0009, 0.2118, 0.2082], ["Cl", "2i", 0.1005, 0.2349, 0.7753]], "relaxed_in": "r²SCAN+rVV10", "starting_structure": "a measured one from the Crystallography Open Database"}, "ground_state": {"method": "r²SCAN+rVV10", "program": "dft", "energy_above_hull_meV_per_atom": 194, "band_gap_eV": 2.99, "magnetic_order": "none"}, "notes_on_the_results": {"notes": ["The gap with spin–orbit coupling is HSE06's, less the 0.01 eV that the coupling takes from the gap in r²SCAN on this structure."]}, "run_times": {"this_property": ["HSE06 single point with band energies (46 atoms, 24 k-points, bands at 8 k-points): 24 s on 32 vCPUs (Intel Xeon).", "r²SCAN single point, 2 runs (46 atoms): 6 s (24 k-points) and 18 s (100 k-points) on 16 vCPUs.", "r²SCAN single point with band energies, 3 runs (46 atoms, 24 k-points): from 13 s (bands at 92 k-points) to 15 s (bands at 15 k-points) on 16 vCPUs, summing to 42 s.", "r²SCAN+SOC single point with band energies (46 atoms, 24 k-points, with a search for the band edges over many further k-points): 16 s on 16 vCPUs (AMD EPYC).", "Together these used 35 vCPU-minutes.", "Of these, the runs added for a study of the band edges with spin–orbit coupling (methods run: r²SCAN, r²SCAN+SOC) used 22 vCPU-minutes.", "A calculation may also rest on runs that weren't added for it."]}}